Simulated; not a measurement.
{"formula": "Sr3Pd2Bi4", "space_group": "C2/m", "property": "Bader charges", "method": {"name": "r²SCAN+rVV10, with Bader's analysis of the density", "program": "our DFT code", "known_error": "In our tests on over 100 crystals, our DFT code's and VASP's mean charges of an element differed by 0.01 e in the median, and by about 0.3 e at most, in perchlorates, where our DFT code's match a calculation with all the electrons."}, "notes": ["A Bader charge is not an oxidation state: in a salt it's usually smaller, and in an alloy it also counts how the atoms share the space.", "Our own script averages the atoms' charges, and gives any maximum of the density on a bond between two like atoms of a non-metal or metalloid to those atoms.", "Electrons between the atoms, as in an electride, count as an atom's unless the density has a maximum there.", "The values leave out spin–orbit coupling."], "values": {"mean_charges_e": {"Sr": 1.41, "Pd": -0.83, "Bi": -0.65}, "mean_basin_volumes_Å3": {"Sr": 21.1, "Pd": 28.3, "Bi": 39.2}}, "structure": {"cell": {"a": 12.648, "b": 4.913, "c": 9.06, "beta": 100.85}, "sites": [["Sr", "2a", 0, 0, 0], ["Sr", "4i", 0.3502, 0, 0.3436], ["Pd", "4i", 0.4184, 0, 0.7286], ["Bi", "4i", 0.082, 0, 0.3888], ["Bi", "4i", 0.2739, 0, 0.909]], "relaxed_in": "r²SCAN+rVV10", "starting_structure": "a calculated one from the Alexandria database"}, "ground_state": {"method": "r²SCAN+rVV10", "program": "our DFT code", "energy_above_hull_meV_per_atom": 62, "magnetic_order": "none"}, "run_times": {"this_property": ["Our DFT code, r²SCAN+rVV10 single point with Bader charges (9 atoms, 360 k-points): 11 s on 16 vCPUs (AMD EPYC)."]}}